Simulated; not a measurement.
{"material": "amorphous Al₀.₈Sn₀.₂O₁.₆ on 4H-SiC", "family": "amorphous insulators on GaN and silicon carbide", "design": {"channel": "4H-SiC", "host": "Al", "guest": "Sn", "share": 0.2, "nitrogen": 0}, "what": "one periodic stack of amorphous Al₀.₈Sn₀.₂O₁.₆ and 4H-SiC(0001), with two interfaces", "formula": "Al36Sn9C120H24O84Si120", "method": "Quenched from the melt with the learned potential PET-MAD, and partly relaxed in r²SCAN with the channel's inner planes held. The barriers use this stack's line-up, HSE06 edges for the channel, and dielectric-dependent PBE0 edges for the vibrating glass. The channel is two mirrored halves, whose backs are capped with hydrogen and face each other across a gap.", "check_against_measurements": {"summary": "Barriers for holes were compared with 18 photoemission values from three groups, mostly of simple oxides on GaN. A change of insulator within one group's values was 0.63 eV off, against 1.03 eV for predicting no change, but among the metal oxides alone it was hardly better than predicting no change. Barriers for electrons failed the same check (1.6 eV off, no better than no change), and oxynitrides, the interface's own dipole and the other properties are unchecked.", "properties": {"barrier for holes": {"bar": "missed, with an error in a change of 0.63 eV, where 0.5 was allowed and predicting no change gives 1.03", "least_change_taken_as_resolved": "0.65 eV"}}, "failed": {"barrier for electrons": "an error in a change of 1.63 eV, against a bar of 0.50 and 1.60 for predicting no change"}}, "known_limit": "Against 12 measured cases on GaN and SiC, ten of this method's conduction edges were within about 0.8 eV, as often high as low. MgO's was about 3 eV too low, and that of an oxide of Al and Ti 1.5 eV too high. So a change in the barrier for electrons between insulators was no better than predicting none.", "caveats": ["By our own rule, a cell is partly crystallised if its cations' strongest Bragg peak is over half a perfect crystal's. Glassy ones have 0.15 to 0.4 of it, and some lie between.", "The hybrid's gaps of these glasses can miss those of real films by about 2 eV either way. Silica's is 9.9 eV against a measured 8.9 (Afanas'ev and Stesmans, 2000), and MgO's barriers on GaN are 2.3 eV for holes and 0.1 for electrons, against a measured 1.2 and 2.8 (Supardan and colleagues, 2019)."], "against_photoemission": "This very pair wasn't compared. In the check's Al₂O₃ on 4H-SiC, the insulator's conduction edge over the channel's valence edge is 0.82 eV below one group's measured value, and the barrier for holes is 0.71 eV above one group's measured value. This design may miss by another amount.", "quench_ps": 13.8, "partly_crystallised": false, "strongest_bragg_peak_of_the_cations": 0.189, "barriers_ev": {"electrons": -0.359, "holes": 2.708}, "r2scan_gap_at_one_k_point_ev": 1.524, "largest_force_left_ev_angstrom": 0.125, "structure_from_learned_potential": {"lattice_angstrom": [[9.228, 5.328, 0.0], [-9.228, 5.328, 0.0], [0.0, 0.0, 44.821]], "sites_fractional": [["Si", 0.9922, 0.4976, 0.6133], ["Si", 0.1607, 0.8319, 0.6087], ["Si", 0.9975, 0.9981, 0.6114], ["Si", 0.1625, 0.3273, 0.6131], ["Si", 0.3295, 0.666, 0.6095], ["Si", 0.3263, 0.1659, 0.6108], ["Si", 0.489, 0.4999, 0.6145], ["Si", 0.6618, 0.8328, 0.6127], ["Si", 0.4972, 0.0023, 0.6098], ["Si", 0.6563, 0.3305, 0.6121], ["Si", 0.8274, 0.6643, 0.6116], ["Si", 0.8251, 0.165, 0.6146], ["C", 0.1603, 0.6637, 0.5973], ["C", 0.3289, 0.0004, 0.5964], ["C", 0.1618, 0.1637, 0.5966], ["C", 0.3268, 0.498, 0.5976], ["C", 0.497, 0.8343, 0.5968], ["C", 0.4922, 0.3348, 0.5981], ["C", 0.6593, 0.6639, 0.5989], ["C", 0.83, 0.0002, 0.599], ["C", 0.6633, 0.1674, 0.5973], ["C", 0.827, 0.4968, 0.5981], ["C", 0.9942, 0.8308, 0.5967], ["C", 0.9953, 0.3312, 0.5999], ["Si", 0.1651, 0.6654, 0.5551], ["Si", 0.3328, 0.0006, 0.5547], ["Si", 0.1659, 0.1663, 0.5552], ["Si", 0.3324, 0.4992, 0.5556], ["Si", 0.5001, 0.8337, 0.5551], ["Si", 0.4987, 0.3343, 0.5558], ["Si", 0.6647, 0.6656, 0.5562], ["Si", 0.8327, 0.0004, 0.5562], ["Si", 0.6667, 0.167, 0.5555], ["Si", 0.8321, 0.4991, 0.5558], ["Si", 0.9987, 0.833, 0.5549], ["Si", 0.9989, 0.3327, 0.5566], ["C", 0.1667, 0.5, 0.5413], ["C", 0.3333, 0.8333, 0.5413], ["C", 0.1667, 1.0, 0.5413], ["C", 0.3333, 0.3333, 0.5413], ["C", 0.5, 0.6667, 0.5413], ["C", 0.5, 0.1667, 0.5413], ["C", 0.6667, 0.5, 0.5413], ["C", 0.8333, 0.8333, 0.5413], ["C", 0.6667, 1.0, 0.5413], ["C", 0.8333, 0.3333, 0.5413], ["C", 0.0, 0.6667, 0.5413], ["C", 0.0, 0.1667, 0.5413], ["Si", 0.1667, 0.5, 0.4991], ["Si", 0.3333, 0.8333, 0.4991], ["Si", 0.1667, 1.0, 0.4991], ["Si", 0.3333, 0.3333, 0.4991], ["Si", 0.5, 0.6667, 0.4991], ["Si", 0.5, 0.1667, 0.4991], ["Si", 0.6667, 0.5, 0.4991], ["Si", 0.8333, 0.8333, 0.4991], ["Si", 0.6667, 1.0, 0.4991], ["Si", 0.8333, 0.3333, 0.4991], ["Si", 0.0, 0.6667, 0.4991], ["Si", 0.0, 0.1667, 0.4991], ["C", 0.1667, 0.6667, 0.485], ["C", 0.3333, 0.0, 0.485], ["C", 0.1667, 0.1667, 0.485], ["C", 0.3333, 0.5, 0.485], ["C", 0.5, 0.8333, 0.485], ["C", 0.5, 0.3333, 0.485], ["C", 0.6667, 0.6667, 0.485], ["C", 0.8333, 0.0, 0.485], ["C", 0.6667, 0.1667, 0.485], ["C", 0.8333, 0.5, 0.485], ["C", 0.0, 0.8333, 0.485], ["C", 0.0, 0.3333, 0.485], ["Si", 0.1667, 0.6667, 0.4429], ["Si", 0.3333, 0.0, 0.4429], ["Si", 0.1667, 0.1667, 0.4429], ["Si", 0.3333, 0.5, 0.4429], ["Si", 0.5, 0.8333, 0.4429], ["Si", 0.5, 0.3333, 0.4429], ["Si", 0.6667, 0.6667, 0.4429], ["Si", 0.8333, 0.0, 0.4429], ["Si", 0.6667, 0.1667, 0.4429], ["Si", 0.8333, 0.5, 0.4429], ["Si", 0.0, 0.8333, 0.4429], ["Si", 0.0, 0.3333, 0.4429], ["C", 1.0, 0.5, 0.429], ["C", 0.1667, 0.8333, 0.429], ["C", 0.0, 0.0, 0.429], ["C", 0.1667, 0.3333, 0.429], ["C", 0.3333, 0.6667, 0.429], ["C", 0.3333, 0.1667, 0.429], ["C", 0.5, 0.5, 0.429], ["C", 0.6667, 0.8333, 0.429], ["C", 0.5, 1.0, 0.429], ["C", 0.6667, 0.3333, 0.429], ["C", 0.8333, 0.6667, 0.429], ["C", 0.8333, 0.1667, 0.429], ["Si", 1.0, 0.5, 0.3867], ["Si", 0.1667, 0.8333, 0.3867], ["Si", 0.0, 0.0, 0.3867], ["Si", 0.1667, 0.3333, 0.3867], ["Si", 0.3333, 0.6667, 0.3867], ["Si", 0.3333, 0.1667, 0.3867], ["Si", 0.5, 0.5, 0.3867], ["Si", 0.6667, 0.8333, 0.3867], ["Si", 0.5, 1.0, 0.3867], ["Si", 0.6667, 0.3333, 0.3867], ["Si", 0.8333, 0.6667, 0.3867], ["Si", 0.8333, 0.1667, 0.3867], ["C", 0.1667, 0.6667, 0.3726], ["C", 0.3333, 0.0, 0.3726], ["C", 0.1667, 0.1667, 0.3726], ["C", 0.3333, 0.5, 0.3726], ["C", 0.5, 0.8333, 0.3726], ["C", 0.5, 0.3333, 0.3726], ["C", 0.6667, 0.6667, 0.3726], ["C", 0.8333, 0.0, 0.3726], ["C", 0.6667, 0.1667, 0.3726], ["C", 0.8333, 0.5, 0.3726], ["C", 0.0, 0.8333, 0.3726], ["C", 0.0, 0.3333, 0.3726], ["H", 0.1667, 0.6667, 0.3488], ["H", 0.3333, 0.0, 0.3488], ["H", 0.1667, 0.1667, 0.3488], ["H", 0.3333, 0.5, 0.3488], ["H", 0.5, 0.8333, 0.3488], ["H", 0.5, 0.3333, 0.3488], ["H", 0.6667, 0.6667, 0.3488], ["H", 0.8333, 0.0, 0.3488], ["H", 0.6667, 0.1667, 0.3488], ["H", 0.8333, 0.5, 0.3488], ["H", 0.0, 0.8333, 0.3488], ["H", 0.0, 0.3333, 0.3488], ["Si", 0.0013, 0.5177, 0.9963], ["Si", 0.1724, 0.8454, 0.9979], ["Si", 0.0065, 0.0096, 0.9995], ["Si", 0.1744, 0.3433, 0.0011], ["Si", 0.3402, 0.6781, 0.9983], ["Si", 0.3408, 0.1731, 0.0003], ["Si", 0.5056, 0.5046, 0.0013], ["Si", 0.6707, 0.8359, 0.0006], ["Si", 0.5132, 0.0039, 0.0], ["Si", 0.6732, 0.336, 0.9996], ["Si", 0.8369, 0.6749, 0.0012], ["Si", 0.8473, 0.1751, 0.0015], ["C", 0.1713, 0.676, 0.0121], ["C", 0.3433, 0.0064, 0.0127], ["C", 0.1726, 0.1737, 0.0145], ["C", 0.3394, 0.5087, 0.0136], ["C", 0.5059, 0.8375, 0.0147], ["C", 0.5062, 0.3378, 0.0141], ["C", 0.6695, 0.6709, 0.015], ["C", 0.8385, 0.0039, 0.0139], ["C", 0.6763, 0.1714, 0.0144], ["C", 0.835, 0.5058, 0.0139], ["C", 0.0055, 0.8419, 0.0138], ["C", 0.0082, 0.3473, 0.0129], ["Si", 0.1671, 0.6682, 0.055], ["Si", 0.3349, 0.0006, 0.0556], ["Si", 0.1675, 0.1675, 0.0563], ["Si", 0.3341, 0.5017, 0.0561], ["Si", 0.5006, 0.8339, 0.0564], ["Si", 0.5012, 0.3339, 0.0562], ["Si", 0.6669, 0.6671, 0.0567], ["Si", 0.8341, 0.0003, 0.0562], ["Si", 0.6681, 0.1672, 0.0563], ["Si", 0.8338, 0.5008, 0.0559], ["Si", 0.0013, 0.835, 0.0559], ["Si", 0.0015, 0.3368, 0.0557], ["C", 0.1667, 0.5, 0.0701], ["C", 0.3333, 0.8333, 0.0701], ["C", 0.1667, 1.0, 0.0701], ["C", 0.3333, 0.3333, 0.0701], ["C", 0.5, 0.6667, 0.0701], ["C", 0.5, 0.1667, 0.0701], ["C", 0.6667, 0.5, 0.0701], ["C", 0.8333, 0.8333, 0.0701], ["C", 0.6667, 1.0, 0.0701], ["C", 0.8333, 0.3333, 0.0701], ["C", 0.0, 0.6667, 0.0701], ["C", 0.0, 0.1667, 0.0701], ["Si", 0.1667, 0.5, 0.1124], ["Si", 0.3333, 0.8333, 0.1124], ["Si", 0.1667, 1.0, 0.1124], ["Si", 0.3333, 0.3333, 0.1124], ["Si", 0.5, 0.6667, 0.1124], ["Si", 0.5, 0.1667, 0.1124], ["Si", 0.6667, 0.5, 0.1124], ["Si", 0.8333, 0.8333, 0.1124], ["Si", 0.6667, 1.0, 0.1124], ["Si", 0.8333, 0.3333, 0.1124], ["Si", 0.0, 0.6667, 0.1124], ["Si", 0.0, 0.1667, 0.1124], ["C", 0.1667, 0.6667, 0.1264], ["C", 0.3333, 0.0, 0.1264], ["C", 0.1667, 0.1667, 0.1264], ["C", 0.3333, 0.5, 0.1264], ["C", 0.5, 0.8333, 0.1264], ["C", 0.5, 0.3333, 0.1264], ["C", 0.6667, 0.6667, 0.1264], ["C", 0.8333, 0.0, 0.1264], ["C", 0.6667, 0.1667, 0.1264], ["C", 0.8333, 0.5, 0.1264], ["C", 0.0, 0.8333, 0.1264], ["C", 0.0, 0.3333, 0.1264], ["Si", 0.1667, 0.6667, 0.1685], ["Si", 0.3333, 0.0, 0.1685], ["Si", 0.1667, 0.1667, 0.1685], ["Si", 0.3333, 0.5, 0.1685], ["Si", 0.5, 0.8333, 0.1685], ["Si", 0.5, 0.3333, 0.1685], ["Si", 0.6667, 0.6667, 0.1685], ["Si", 0.8333, 0.0, 0.1685], ["Si", 0.6667, 0.1667, 0.1685], ["Si", 0.8333, 0.5, 0.1685], ["Si", 0.0, 0.8333, 0.1685], ["Si", 0.0, 0.3333, 0.1685], ["C", 1.0, 0.5, 0.1825], ["C", 0.1667, 0.8333, 0.1825], ["C", 0.0, 0.0, 0.1825], ["C", 0.1667, 0.3333, 0.1825], ["C", 0.3333, 0.6667, 0.1825], ["C", 0.3333, 0.1667, 0.1825], ["C", 0.5, 0.5, 0.1825], ["C", 0.6667, 0.8333, 0.1825], ["C", 0.5, 1.0, 0.1825], ["C", 0.6667, 0.3333, 0.1825], ["C", 0.8333, 0.6667, 0.1825], ["C", 0.8333, 0.1667, 0.1825], ["Si", 1.0, 0.5, 0.2247], ["Si", 0.1667, 0.8333, 0.2247], ["Si", 0.0, 0.0, 0.2247], ["Si", 0.1667, 0.3333, 0.2247], ["Si", 0.3333, 0.6667, 0.2247], ["Si", 0.3333, 0.1667, 0.2247], ["Si", 0.5, 0.5, 0.2247], ["Si", 0.6667, 0.8333, 0.2247], ["Si", 0.5, 1.0, 0.2247], ["Si", 0.6667, 0.3333, 0.2247], ["Si", 0.8333, 0.6667, 0.2247], ["Si", 0.8333, 0.1667, 0.2247], ["C", 0.1667, 0.6667, 0.2388], ["C", 0.3333, 0.0, 0.2388], ["C", 0.1667, 0.1667, 0.2388], ["C", 0.3333, 0.5, 0.2388], ["C", 0.5, 0.8333, 0.2388], ["C", 0.5, 0.3333, 0.2388], ["C", 0.6667, 0.6667, 0.2388], ["C", 0.8333, 0.0, 0.2388], ["C", 0.6667, 0.1667, 0.2388], ["C", 0.8333, 0.5, 0.2388], ["C", 0.0, 0.8333, 0.2388], ["C", 0.0, 0.3333, 0.2388], ["H", 0.1667, 0.6667, 0.2626], ["H", 0.3333, 0.0, 0.2626], ["H", 0.1667, 0.1667, 0.2626], ["H", 0.3333, 0.5, 0.2626], ["H", 0.5, 0.8333, 0.2626], ["H", 0.5, 0.3333, 0.2626], ["H", 0.6667, 0.6667, 0.2626], ["H", 0.8333, 0.0, 0.2626], ["H", 0.6667, 0.1667, 0.2626], ["H", 0.8333, 0.5, 0.2626], ["H", 0.0, 0.8333, 0.2626], ["H", 0.0, 0.3333, 0.2626], ["O", 0.3237, 0.7477, 0.6952], ["O", 0.3307, 0.1388, 0.7908], ["O", 0.224, 0.549, 0.7547], ["O", 0.36, 0.703, 0.9626], ["Al", 0.3504, 0.2087, 0.8948], ["O", 0.025, 0.7689, 0.6984], ["O", 0.0036, 0.7155, 0.85], ["O", 0.2021, 0.9757, 0.8401], ["O", 0.6385, 0.2224, 0.6987], ["O", 0.746, 0.574, 0.9186], ["O", 0.3518, 0.8922, 0.8018], ["Sn", 0.2244, 0.1047, 0.7515], ["Al", 0.6736, 0.0648, 0.8266], ["O", 0.5038, 0.498, 0.964], ["Al", 0.9199, 0.9969, 0.8296], ["O", 0.8489, 0.9108, 0.7001], ["Al", 0.2738, 0.745, 0.8961], ["Sn", 0.0761, 0.3998, 0.7274], ["O", 0.4184, 0.0776, 0.7459], ["Al", 0.7053, 0.1757, 0.9494], ["O", 0.1612, 0.264, 0.7565], ["Al", 0.329, 0.8459, 0.6629], ["O", 0.0017, 0.4073, 0.8604], ["O", 0.6262, 0.9761, 0.7005], ["Al", 0.1461, 0.997, 0.9382], ["O", 0.0805, 0.1141, 0.8095], ["O", 0.2278, 0.794, 0.7491], ["O", 0.9868, 0.5023, 0.6501], ["O", 0.9906, 0.8415, 0.9191], ["O", 0.8465, 0.1045, 0.8157], ["O", 0.9269, 0.2111, 0.7073], ["O", 0.2581, 0.444, 0.6979], ["O", 0.4407, 0.2953, 0.6968], ["O", 0.6271, 0.532, 0.8071], ["O", 0.018, 0.0366, 0.9627], ["O", 0.6674, 0.4839, 0.8592], ["O", 0.6831, 0.1497, 0.8614], ["Al", 0.0269, 0.4681, 0.8227], ["Al", 0.0352, 0.2018, 0.9401], ["O", 0.2526, 0.0108, 0.9015], ["O", 0.8594, 0.827, 0.8117], ["Al", 0.984, 0.1956, 0.786], ["O", 0.866, 0.6412, 0.7727], ["O", 0.9053, 0.0345, 0.7597], ["Al", 0.2934, 0.7236, 0.7788], ["O", 0.3504, 0.3602, 0.8139], ["O", 0.0963, 0.3711, 0.8043], ["O", 0.4813, 0.004, 0.6466], ["Al", 0.514, 0.8232, 0.9411], ["Sn", 0.1224, 0.9599, 0.6767], ["O", 0.1765, 0.3103, 0.6483], ["O", 0.1845, 0.3428, 0.9636], ["O", 0.6483, 0.8286, 0.6482], ["O", 0.827, 0.6867, 0.9651], ["Sn", 0.2941, 0.4486, 0.7833], ["Al", 0.6572, 0.5482, 0.7676], ["Al", 0.6093, 0.3543, 0.717], ["Al", 0.8757, 0.8581, 0.7721], ["Al", 0.6636, 0.6524, 0.9423], ["Al", 0.4169, 0.5576, 0.8959], ["Al", 0.6799, 0.8484, 0.6859], ["O", 0.4744, 0.8105, 0.7545], ["O", 0.0876, 0.6625, 0.9073], ["O", 0.6519, 0.3747, 0.7569], ["Al", 0.2539, 0.1642, 0.8248], ["O", 0.0523, 0.9027, 0.7569], ["O", 0.3381, 0.1839, 0.9637], ["O", 0.3666, 0.2571, 0.8573], ["Al", 0.7548, 0.1555, 0.6876], ["O", 0.5503, 0.6967, 0.9183], ["O", 0.5326, 0.2296, 0.9002], ["O", 0.1657, 0.8712, 0.9624], ["O", 0.8056, 0.1613, 0.6505], ["Al", 0.2026, 0.8107, 0.8292], ["Al", 0.4413, 0.0625, 0.7855], ["Al", 0.8438, 0.2498, 0.8855], ["O", 0.3347, 0.9936, 0.6892], ["O", 0.59, 0.8874, 0.8366], ["Al", 0.0549, 0.4792, 0.8982], ["O", 0.4141, 0.3992, 0.9098], ["Sn", 0.8236, 0.6115, 0.8249], ["O", 0.8344, 0.6705, 0.6476], ["O", 0.9866, 0.5472, 0.9613], ["O", 0.008, 0.9946, 0.6475], ["O", 0.3254, 0.1648, 0.6486], ["Al", 0.5376, 0.6926, 0.742], ["O", 0.1704, 0.8348, 0.646], ["O", 0.5528, 0.0044, 0.9635], ["O", 0.6324, 0.3171, 0.6478], ["O", 0.9852, 0.5214, 0.7166], ["O", 0.9489, 0.9895, 0.8671], ["O", 0.6609, 0.8164, 0.9638], ["Sn", 0.4244, 0.9149, 0.7233], ["O", 0.7083, 0.7351, 0.7558], ["Al", 0.5558, 0.0735, 0.8931], ["O", 0.6752, 0.3108, 0.9638], ["Al", 0.4968, 0.446, 0.8398], ["O", 0.1823, 0.1792, 0.9219], ["Al", 0.7637, 0.3217, 0.7791], ["O", 0.4729, 0.5113, 0.7559], ["O", 0.9995, 0.2909, 0.9105], ["Al", 0.9439, 0.6584, 0.9346], ["Sn", 0.0611, 0.8958, 0.8768], ["O", 0.5364, 0.6895, 0.7023], ["O", 0.334, 0.6843, 0.6462], ["O", 0.8474, 0.4347, 0.8116], ["O", 0.1341, 0.099, 0.7098], ["Al", 0.9461, 0.0624, 0.7207], ["Al", 0.3381, 0.3359, 0.946], ["O", 0.376, 0.6459, 0.8032], ["Al", 0.3719, 0.6164, 0.6811], ["O", 0.1278, 0.6487, 0.8063], ["Al", 0.3227, 0.3412, 0.6731], ["O", 0.459, 0.5826, 0.8573], ["O", 0.2585, 0.5693, 0.9005], ["Sn", 0.8875, 0.5706, 0.6778], ["O", 0.2988, 0.7616, 0.8565], ["O", 0.4452, 0.8893, 0.9087], ["O", 0.6248, 0.1507, 0.7965], ["O", 0.7365, 0.5303, 0.7069], ["O", 0.8411, 0.4024, 0.9012], ["O", 0.9039, 0.2968, 0.763], ["Al", 0.4845, 0.1781, 0.6707], ["O", 0.7123, 0.1174, 0.914], ["Al", 0.4373, 0.7237, 0.8385], ["Al", 0.689, 0.4217, 0.8951], ["Sn", 0.0208, 0.7031, 0.7412], ["O", 0.4581, 0.4965, 0.6512], ["O", 0.8651, 0.1819, 0.9643]]}, "structure_after_r2scan": {"lattice_angstrom": [[9.228, 5.328, 0.0], [-9.228, 5.328, 0.0], [0.0, 0.0, 44.821]], "sites_fractional": [["Si", 0.997, 0.4973, 0.6122], ["Si", 0.1612, 0.8311, 0.6093], ["Si", 0.999, 0.0001, 0.6105], ["Si", 0.1636, 0.3256, 0.6121], ["Si", 0.3306, 0.6642, 0.6084], ["Si", 0.3305, 0.1645, 0.6106], ["Si", 0.4891, 0.497, 0.6141], ["Si", 0.663, 0.8311, 0.6123], ["Si", 0.4953, 0.9989, 0.6104], ["Si", 0.6658, 0.3372, 0.6121], ["Si", 0.8318, 0.6669, 0.6114], ["Si", 0.8257, 0.163, 0.6145], ["C", 0.1627, 0.6644, 0.5969], ["C", 0.3293, 0.9982, 0.5966], ["C", 0.1651, 0.1632, 0.5963], ["C", 0.3284, 0.4966, 0.5971], ["C", 0.4988, 0.8337, 0.5969], ["C", 0.497, 0.3345, 0.5985], ["C", 0.6613, 0.6624, 0.5993], ["C", 0.83, 0.9993, 0.5986], ["C", 0.6631, 0.1674, 0.5985], ["C", 0.8325, 0.5008, 0.5976], ["C", 0.9958, 0.8319, 0.5967], ["C", 0.9959, 0.329, 0.5995], ["Si", 0.1654, 0.6657, 0.5549], ["Si", 0.3326, 1.0, 0.5548], ["Si", 0.1665, 0.1661, 0.5549], ["Si", 0.3327, 0.4989, 0.5552], ["Si", 0.5005, 0.834, 0.555], ["Si", 0.4996, 0.3342, 0.5558], ["Si", 0.6651, 0.6651, 0.5561], ["Si", 0.8326, 0.0003, 0.5559], ["Si", 0.6663, 0.1669, 0.5558], ["Si", 0.8332, 0.5001, 0.5555], ["Si", 0.9992, 0.833, 0.5549], ["Si", 0.999, 0.3321, 0.5563], ["C", 0.1667, 0.5, 0.5413], ["C", 0.3333, 0.8333, 0.5413], ["C", 0.1667, 1.0, 0.5413], ["C", 0.3333, 0.3333, 0.5413], ["C", 0.5, 0.6667, 0.5413], ["C", 0.5, 0.1667, 0.5413], ["C", 0.6667, 0.5, 0.5413], ["C", 0.8333, 0.8333, 0.5413], ["C", 0.6667, 1.0, 0.5413], ["C", 0.8333, 0.3333, 0.5413], ["C", 0.0, 0.6667, 0.5413], ["C", 0.0, 0.1667, 0.5413], ["Si", 0.1667, 0.5, 0.4991], ["Si", 0.3333, 0.8333, 0.4991], ["Si", 0.1667, 1.0, 0.4991], ["Si", 0.3333, 0.3333, 0.4991], ["Si", 0.5, 0.6667, 0.4991], ["Si", 0.5, 0.1667, 0.4991], ["Si", 0.6667, 0.5, 0.4991], ["Si", 0.8333, 0.8333, 0.4991], ["Si", 0.6667, 1.0, 0.4991], ["Si", 0.8333, 0.3333, 0.4991], ["Si", 0.0, 0.6667, 0.4991], ["Si", 0.0, 0.1667, 0.4991], ["C", 0.1667, 0.6667, 0.485], ["C", 0.3333, 0.0, 0.485], ["C", 0.1667, 0.1667, 0.485], ["C", 0.3333, 0.5, 0.485], ["C", 0.5, 0.8333, 0.485], ["C", 0.5, 0.3333, 0.485], ["C", 0.6667, 0.6667, 0.485], ["C", 0.8333, 0.0, 0.485], ["C", 0.6667, 0.1667, 0.485], ["C", 0.8333, 0.5, 0.485], ["C", 0.0, 0.8333, 0.485], ["C", 0.0, 0.3333, 0.485], ["Si", 0.1667, 0.6667, 0.4429], ["Si", 0.3333, 0.0, 0.4429], ["Si", 0.1667, 0.1667, 0.4429], ["Si", 0.3333, 0.5, 0.4429], ["Si", 0.5, 0.8333, 0.4429], ["Si", 0.5, 0.3333, 0.4429], ["Si", 0.6667, 0.6667, 0.4429], ["Si", 0.8333, 0.0, 0.4429], ["Si", 0.6667, 0.1667, 0.4429], ["Si", 0.8333, 0.5, 0.4429], ["Si", 0.0, 0.8333, 0.4429], ["Si", 0.0, 0.3333, 0.4429], ["C", 1.0, 0.5, 0.429], ["C", 0.1667, 0.8333, 0.429], ["C", 0.0, 0.0, 0.429], ["C", 0.1667, 0.3333, 0.429], ["C", 0.3333, 0.6667, 0.429], ["C", 0.3333, 0.1667, 0.429], ["C", 0.5, 0.5, 0.429], ["C", 0.6667, 0.8333, 0.429], ["C", 0.5, 1.0, 0.429], ["C", 0.6667, 0.3333, 0.429], ["C", 0.8333, 0.6667, 0.429], ["C", 0.8333, 0.1667, 0.429], ["Si", 1.0, 0.5, 0.3867], ["Si", 0.1667, 0.8333, 0.3867], ["Si", 0.0, 0.0, 0.3867], ["Si", 0.1667, 0.3333, 0.3867], ["Si", 0.3333, 0.6667, 0.3867], ["Si", 0.3333, 0.1667, 0.3867], ["Si", 0.5, 0.5, 0.3867], ["Si", 0.6667, 0.8333, 0.3867], ["Si", 0.5, 1.0, 0.3867], ["Si", 0.6667, 0.3333, 0.3867], ["Si", 0.8333, 0.6667, 0.3867], ["Si", 0.8333, 0.1667, 0.3867], ["C", 0.1667, 0.6667, 0.3726], ["C", 0.3333, 0.0, 0.3726], ["C", 0.1667, 0.1667, 0.3726], ["C", 0.3333, 0.5, 0.3726], ["C", 0.5, 0.8333, 0.3726], ["C", 0.5, 0.3333, 0.3726], ["C", 0.6667, 0.6667, 0.3726], ["C", 0.8333, 0.0, 0.3726], ["C", 0.6667, 0.1667, 0.3726], ["C", 0.8333, 0.5, 0.3726], ["C", 0.0, 0.8333, 0.3726], ["C", 0.0, 0.3333, 0.3726], ["H", 0.1667, 0.6667, 0.3488], ["H", 0.3333, 0.0, 0.3488], ["H", 0.1667, 0.1667, 0.3488], ["H", 0.3333, 0.5, 0.3488], ["H", 0.5, 0.8333, 0.3488], ["H", 0.5, 0.3333, 0.3488], ["H", 0.6667, 0.6667, 0.3488], ["H", 0.8333, 0.0, 0.3488], ["H", 0.6667, 0.1667, 0.3488], ["H", 0.8333, 0.5, 0.3488], ["H", 0.0, 0.8333, 0.3488], ["H", 0.0, 0.3333, 0.3488], ["Si", 0.9988, 0.5104, 0.9966], ["Si", 0.17, 0.8395, 0.9983], ["Si", 0.003, 0.0021, 0.9998], ["Si", 0.1714, 0.3363, 0.0007], ["Si", 0.3368, 0.6712, 0.9984], ["Si", 0.3389, 0.1675, 0.0006], ["Si", 0.5025, 0.4983, 0.0012], ["Si", 0.6674, 0.8298, 0.0002], ["Si", 0.5088, 0.9975, 0.0001], ["Si", 0.6706, 0.3298, 0.9994], ["Si", 0.8333, 0.6678, 0.0012], ["Si", 0.8442, 0.169, 0.0015], ["C", 0.1689, 0.6705, 0.012], ["C", 0.3405, 0.0012, 0.013], ["C", 0.1698, 0.1678, 0.0143], ["C", 0.3364, 0.5026, 0.0134], ["C", 0.5031, 0.8319, 0.0146], ["C", 0.5048, 0.3332, 0.0142], ["C", 0.667, 0.6657, 0.0148], ["C", 0.8356, 0.9984, 0.0138], ["C", 0.6733, 0.1657, 0.0143], ["C", 0.8329, 0.5003, 0.0138], ["C", 0.0022, 0.8355, 0.0137], ["C", 0.0059, 0.3416, 0.0126], ["Si", 0.1667, 0.6672, 0.055], ["Si", 0.3347, 0.9998, 0.0557], ["Si", 0.167, 0.1666, 0.0562], ["Si", 0.3336, 0.5006, 0.0559], ["Si", 0.5003, 0.8329, 0.0562], ["Si", 0.5012, 0.3333, 0.0562], ["Si", 0.6663, 0.6662, 0.0566], ["Si", 0.8333, 0.9991, 0.0562], ["Si", 0.6677, 0.1663, 0.0563], ["Si", 0.8332, 0.4997, 0.0558], ["Si", 0.0005, 0.8338, 0.0559], ["Si", 0.0013, 0.3359, 0.0556], ["C", 0.1667, 0.5, 0.0701], ["C", 0.3333, 0.8333, 0.0701], ["C", 0.1667, 1.0, 0.0701], ["C", 0.3333, 0.3333, 0.0701], ["C", 0.5, 0.6667, 0.0701], ["C", 0.5, 0.1667, 0.0701], ["C", 0.6667, 0.5, 0.0701], ["C", 0.8333, 0.8333, 0.0701], ["C", 0.6667, 1.0, 0.0701], ["C", 0.8333, 0.3333, 0.0701], ["C", 0.0, 0.6667, 0.0701], ["C", 0.0, 0.1667, 0.0701], ["Si", 0.1667, 0.5, 0.1124], ["Si", 0.3333, 0.8333, 0.1124], ["Si", 0.1667, 1.0, 0.1124], ["Si", 0.3333, 0.3333, 0.1124], ["Si", 0.5, 0.6667, 0.1124], ["Si", 0.5, 0.1667, 0.1124], ["Si", 0.6667, 0.5, 0.1124], ["Si", 0.8333, 0.8333, 0.1124], ["Si", 0.6667, 1.0, 0.1124], ["Si", 0.8333, 0.3333, 0.1124], ["Si", 0.0, 0.6667, 0.1124], ["Si", 0.0, 0.1667, 0.1124], ["C", 0.1667, 0.6667, 0.1264], ["C", 0.3333, 0.0, 0.1264], ["C", 0.1667, 0.1667, 0.1264], ["C", 0.3333, 0.5, 0.1264], ["C", 0.5, 0.8333, 0.1264], ["C", 0.5, 0.3333, 0.1264], ["C", 0.6667, 0.6667, 0.1264], ["C", 0.8333, 0.0, 0.1264], ["C", 0.6667, 0.1667, 0.1264], ["C", 0.8333, 0.5, 0.1264], ["C", 0.0, 0.8333, 0.1264], ["C", 0.0, 0.3333, 0.1264], ["Si", 0.1667, 0.6667, 0.1685], ["Si", 0.3333, 0.0, 0.1685], ["Si", 0.1667, 0.1667, 0.1685], ["Si", 0.3333, 0.5, 0.1685], ["Si", 0.5, 0.8333, 0.1685], ["Si", 0.5, 0.3333, 0.1685], ["Si", 0.6667, 0.6667, 0.1685], ["Si", 0.8333, 0.0, 0.1685], ["Si", 0.6667, 0.1667, 0.1685], ["Si", 0.8333, 0.5, 0.1685], ["Si", 0.0, 0.8333, 0.1685], ["Si", 0.0, 0.3333, 0.1685], ["C", 1.0, 0.5, 0.1825], ["C", 0.1667, 0.8333, 0.1825], ["C", 0.0, 0.0, 0.1825], ["C", 0.1667, 0.3333, 0.1825], ["C", 0.3333, 0.6667, 0.1825], ["C", 0.3333, 0.1667, 0.1825], ["C", 0.5, 0.5, 0.1825], ["C", 0.6667, 0.8333, 0.1825], ["C", 0.5, 1.0, 0.1825], ["C", 0.6667, 0.3333, 0.1825], ["C", 0.8333, 0.6667, 0.1825], ["C", 0.8333, 0.1667, 0.1825], ["Si", 1.0, 0.5, 0.2247], ["Si", 0.1667, 0.8333, 0.2247], ["Si", 0.0, 0.0, 0.2247], ["Si", 0.1667, 0.3333, 0.2247], ["Si", 0.3333, 0.6667, 0.2247], ["Si", 0.3333, 0.1667, 0.2247], ["Si", 0.5, 0.5, 0.2247], ["Si", 0.6667, 0.8333, 0.2247], ["Si", 0.5, 1.0, 0.2247], ["Si", 0.6667, 0.3333, 0.2247], ["Si", 0.8333, 0.6667, 0.2247], ["Si", 0.8333, 0.1667, 0.2247], ["C", 0.1667, 0.6667, 0.2388], ["C", 0.3333, 0.0, 0.2388], ["C", 0.1667, 0.1667, 0.2388], ["C", 0.3333, 0.5, 0.2388], ["C", 0.5, 0.8333, 0.2388], ["C", 0.5, 0.3333, 0.2388], ["C", 0.6667, 0.6667, 0.2388], ["C", 0.8333, 0.0, 0.2388], ["C", 0.6667, 0.1667, 0.2388], ["C", 0.8333, 0.5, 0.2388], ["C", 0.0, 0.8333, 0.2388], ["C", 0.0, 0.3333, 0.2388], ["H", 0.1667, 0.6667, 0.2626], ["H", 0.3333, 0.0, 0.2626], ["H", 0.1667, 0.1667, 0.2626], ["H", 0.3333, 0.5, 0.2626], ["H", 0.5, 0.8333, 0.2626], ["H", 0.5, 0.3333, 0.2626], ["H", 0.6667, 0.6667, 0.2626], ["H", 0.8333, 0.0, 0.2626], ["H", 0.6667, 0.1667, 0.2626], ["H", 0.8333, 0.5, 0.2626], ["H", 0.0, 0.8333, 0.2626], ["H", 0.0, 0.3333, 0.2626], ["O", 0.3102, 0.7058, 0.6943], ["O", 0.2994, 0.0831, 0.7898], ["O", 0.2019, 0.497, 0.7542], ["O", 0.3541, 0.6899, 0.9626], ["Al", 0.3337, 0.1791, 0.8955], ["O", 0.0009, 0.7042, 0.6971], ["O", 0.9857, 0.673, 0.8491], ["O", 0.1874, 0.9306, 0.84], ["O", 0.6256, 0.1917, 0.6963], ["O", 0.7337, 0.5482, 0.9187], ["O", 0.3271, 0.8401, 0.8009], ["Sn", 0.2058, 0.0497, 0.749], ["Al", 0.6516, 0.0185, 0.8277], ["O", 0.4987, 0.4877, 0.9638], ["Al", 0.8992, 0.9481, 0.8296], ["O", 0.839, 0.8692, 0.6981], ["Al", 0.2635, 0.7141, 0.8959], ["Sn", 0.0761, 0.3613, 0.7231], ["O", 0.4025, 0.0285, 0.747], ["Al", 0.6986, 0.1626, 0.9497], ["O", 0.1454, 0.2131, 0.7534], ["Al", 0.309, 0.8189, 0.6643], ["O", 0.9848, 0.3691, 0.8599], ["O", 0.6233, 0.9462, 0.7018], ["Al", 0.1302, 0.9716, 0.9377], ["O", 0.0577, 0.0669, 0.8095], ["O", 0.2031, 0.7377, 0.7481], ["O", 0.9941, 0.5002, 0.6489], ["O", 0.9777, 0.8119, 0.9193], ["O", 0.8218, 0.0528, 0.8164], ["O", 0.9168, 0.1681, 0.7068], ["O", 0.2561, 0.4125, 0.6969], ["O", 0.4246, 0.2577, 0.6983], ["O", 0.6075, 0.4865, 0.8071], ["O", 0.0099, 0.0206, 0.9626], ["O", 0.6482, 0.446, 0.8595], ["O", 0.6666, 0.1104, 0.8619], ["Al", 0.0059, 0.42, 0.8217], ["Al", 0.029, 0.1839, 0.9406], ["O", 0.2372, 0.9814, 0.9015], ["O", 0.8399, 0.7783, 0.8113], ["Al", 0.9515, 0.1438, 0.786], ["O", 0.845, 0.594, 0.7719], ["O", 0.8854, 0.9822, 0.7596], ["Al", 0.2692, 0.6717, 0.7784], ["O", 0.3338, 0.312, 0.8125], ["O", 0.0729, 0.3203, 0.8032], ["O", 0.4695, 0.99, 0.6473], ["Al", 0.5074, 0.8063, 0.9411], ["Sn", 0.0106, 0.8674, 0.6751], ["O", 0.1786, 0.3058, 0.6471], ["O", 0.1796, 0.3287, 0.963], ["O", 0.651, 0.8203, 0.648], ["O", 0.8188, 0.6706, 0.9648], ["Sn", 0.2704, 0.3948, 0.7823], ["Al", 0.6366, 0.5018, 0.7678], ["Al", 0.5937, 0.3153, 0.7175], ["Al", 0.8587, 0.8052, 0.7717], ["Al", 0.6566, 0.6358, 0.9421], ["Al", 0.4085, 0.5318, 0.8959], ["Al", 0.6645, 0.8173, 0.6858], ["O", 0.4533, 0.7594, 0.7541], ["O", 0.0756, 0.6357, 0.9056], ["O", 0.6311, 0.3276, 0.7571], ["Al", 0.2318, 0.1175, 0.8244], ["O", 0.0318, 0.8487, 0.7553], ["O", 0.3398, 0.1775, 0.9642], ["O", 0.3445, 0.2156, 0.8572], ["Al", 0.7442, 0.1241, 0.6874], ["O", 0.5413, 0.6757, 0.9178], ["O", 0.518, 0.2011, 0.9008], ["O", 0.1646, 0.8628, 0.9627], ["O", 0.8036, 0.1527, 0.6506], ["Al", 0.1801, 0.7616, 0.8287], ["Al", 0.4166, 0.0136, 0.7865], ["Al", 0.8295, 0.2188, 0.8855], ["O", 0.3311, 0.9538, 0.6922], ["O", 0.5658, 0.8401, 0.8363], ["Al", 0.042, 0.4499, 0.8972], ["O", 0.4073, 0.3749, 0.9095], ["Sn", 0.8031, 0.5648, 0.8253], ["O", 0.8504, 0.6777, 0.6488], ["O", 0.9824, 0.5339, 0.9611], ["O", 0.0088, 0.0013, 0.6467], ["O", 0.3411, 0.1689, 0.648], ["Al", 0.5194, 0.6454, 0.7411], ["O", 0.1609, 0.8281, 0.6466], ["O", 0.5454, 0.9938, 0.9635], ["O", 0.672, 0.3539, 0.6486], ["O", 0.9611, 0.4604, 0.7155], ["O", 0.9315, 0.94, 0.8668], ["O", 0.6555, 0.8054, 0.9633], ["Sn", 0.4033, 0.8652, 0.7239], ["O", 0.6897, 0.689, 0.7548], ["Al", 0.5425, 0.0465, 0.894], ["O", 0.673, 0.3016, 0.9635], ["Al", 0.4752, 0.4021, 0.8398], ["O", 0.1751, 0.1565, 0.9218], ["Al", 0.7372, 0.2689, 0.7801], ["O", 0.4542, 0.4655, 0.7552], ["O", 0.9875, 0.2639, 0.9103], ["Al", 0.9282, 0.6311, 0.9349], ["Sn", 0.0494, 0.8538, 0.8769], ["O", 0.5264, 0.6565, 0.7013], ["O", 0.3314, 0.6726, 0.645], ["O", 0.826, 0.3888, 0.8115], ["O", 0.1067, 0.0346, 0.7085], ["Al", 0.9348, 0.0221, 0.7218], ["Al", 0.335, 0.3218, 0.9462], ["O", 0.3512, 0.5935, 0.8025], ["Al", 0.3664, 0.5837, 0.6774], ["O", 0.1056, 0.5995, 0.8056], ["Al", 0.3194, 0.3106, 0.6707], ["O", 0.4383, 0.5398, 0.8569], ["O", 0.2466, 0.5384, 0.9009], ["Sn", 0.8463, 0.5089, 0.6739], ["O", 0.2794, 0.717, 0.856], ["O", 0.4325, 0.8625, 0.9084], ["O", 0.5973, 0.104, 0.7988], ["O", 0.7236, 0.4919, 0.7079], ["O", 0.8273, 0.3741, 0.9004], ["O", 0.8662, 0.2324, 0.7646], ["Al", 0.4513, 0.1257, 0.6742], ["O", 0.7002, 0.0938, 0.9147], ["Al", 0.4138, 0.6765, 0.8374], ["Al", 0.6732, 0.3926, 0.8961], ["Sn", 0.9948, 0.6427, 0.7398], ["O", 0.4533, 0.4867, 0.6515], ["O", 0.8605, 0.172, 0.9642]]}, "definitions": "The barrier for holes is the channel's valence edge less the insulator's, and that for electrons is the insulator's conduction edge less the channel's. By our own rule, the glass's valence edge passes over one filled level for every 20 anions, which in oxides usually puts it 0.2 to 0.7 eV under the highest, and with nitrogen can put it further. Its conduction edge passes over up to as many empty levels that are spread over fewer than ten atoms.", "run_times": ["r²SCAN and HSE06 on the channel's crystal (8 atoms): 8 s on 16 vCPUs (Intel Xeon).", "melt, quench and vibrations of the glass with PET-MAD, 6 runs (117 atoms): 1,785 to 2,084 s each on 4 vCPUs (AMD EPYC, Intel Xeon).", "r²SCAN relaxation of the glass in the DFT code, 6 runs (117 atoms): 78 to 272 s each on 16 vCPUs (AMD EPYC).", "levels of the glass in the DFT code, once with HSE06 and twice with dielectric-dependent PBE0, 6 runs (117 atoms): 164 to 583 s each on 16 vCPUs (AMD EPYC, Intel Xeon).", "melt and quench of the insulator on the channel with PET-MAD, 10 runs (297 atoms): 1,209 to 7,583 s each on 16 vCPUs (AMD EPYC).", "r²SCAN relaxation of the stack in the DFT code, 10 runs (393 atoms): 218 to 491 s each on 16 vCPUs (AMD EPYC, Intel Xeon)."]}